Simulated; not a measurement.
{"formula": "SbOF3", "space_group": "P-1", "property": "point defect", "of": {"defect": "O on F's site", "site": ["F", "2i", 0.2336, 0.559, 0.5192]}, "method": {"name": "HSE06 supercell at one k-point, with the atoms held where r²SCAN+rVV10 left them after a search in PBEsol, and corrected for its size", "program": "VASP 6.6.1, with our DFT code for the band gap and the permittivities, and pydefect 0.10.1 for the correction"}, "notes": ["VASP then ran HSE06 on three of the defect's structures and on the perfect cell, with the atoms held. Those are the states that were stable in r²SCAN or might become so, and the hybrid hasn't tested any other charge. The valence-band top is the perfect cell's highest level, moved by r²SCAN's step from its k-point to the true top, and the gap of 4.9 eV is HSE06's by our DFT code. These values leave out spin–orbit coupling, which hardly changes the ground state's gap.", "The remaining notes are on the crystal's structure and ground state.", "The gap of a halide in r²SCAN+rVV10 is typically 25 to 35% too narrow, by our tests."], "caution": "Some of these results are doubtful; see the notes after them.", "values": {"stable_charges": null, "transition_levels": null}, "structure": {"cell": {"a": 5.428, "b": 7.787, "c": 8.277, "alpha": 95.44, "beta": 115.02, "gamma": 100.42}, "sites": [["Sb", "2i", 0.0284, 0.0281, 0.2103], ["Sb", "2i", 0.0877, 0.3159, 0.5736], ["O", "2i", 0.0314, 0.7688, 0.6785], ["O", "2i", 0.1288, 0.8903, 0.3969], ["F", "2i", 0.0641, 0.8587, 0.0159], ["F", "2i", 0.184, 0.4475, 0.8003], ["F", "2i", 0.2336, 0.559, 0.5192], ["F", "2i", 0.3437, 0.1038, 0.9061], ["F", "2i", 0.4011, 0.1293, 0.2699], ["F", "2i", 0.4458, 0.2766, 0.6463]], "relaxed_in": "r²SCAN+rVV10", "starting_structure": "a calculated one from the Alexandria database"}, "ground_state": {"method": "r²SCAN+rVV10", "program": "our DFT code", "energy_above_hull_meV_per_atom": 33, "magnetic_order": "none"}, "notes_on_the_results": {"notes": ["Charges from +1 to −1 were calculated, in a supercell of 60 atoms whose images lie 9.6 Å apart. There, at one mean-value k-point, away from Γ, VASP relaxed ten defect structures with PBEsol, and then, with r²SCAN+rVV10, the best at each charge that the defect held. A relaxation stops, often at its first step in the second functional, once it is predicted to gain under 4 meV more in the first or 8 meV in the second, and that gain is counted. One that runs out of steps may have up to 50 meV left. The size correction (after Kumagai and Oba) uses a static permittivity of 2.9 to 7.2 by axis. Of three sites it is on the one that is lowest at a charge of −1, by 1.56 and 1.64 eV in PBEsol. Its other charges were started only there, and on another site its levels may differ. Of the six sites that F has, only three were calculated.", "Its levels in HSE06 aren't settled, since not every run finished soundly.", "Counting from the valence-band top, the study from r²SCAN+rVV10's energies, in the same gap, has (+1/0) at 0.23 eV; (0/−1) at 2.30 eV.", "These further numbers aren't settled. By HSE06's own states, at 0 and −1, (0/−1) lies 2.20 eV above the valence-band top.", "The remaining notes are on the crystal's structure and ground state.", "The crystal's relaxation moved far from the starting structure.", "Another structure of this formula, one built by analogy with a form of IOF₃, in space group P2_12_12_1, whose strongest bonds, judged by their lengths, form a three-dimensional network, lies 27 meV per atom below the crystal."], "on_the_method": {"known_error": "This sort of defect wasn't checked systematically, but donors' levels deeper than 0.1 eV were 0.3 eV from measured ones on average, and anion vacancies' 0.5 eV."}}, "run_times": {"this_property": ["Our DFT code, r²SCAN single point (20 atoms, 40 k-points): 17 s on 4 vCPUs (AMD EPYC).", "Our DFT code, r²SCAN single point (20 atoms, 140 k-points): 16 s on 16 vCPUs (AMD EPYC).", "Our DFT code, r²SCAN single point with band energies, 2 runs (20 atoms, 40 k-points): 8 s (bands at 14 k-points) and 24 s (bands at 128 k-points) on 16 vCPUs (AMD EPYC).", "Our DFT code, HSE06 single point with band energies (20 atoms, 18 k-points, bands at 1 k-point): 51 s on 16 vCPUs (AMD EPYC).", "Our DFT code, r²SCAN single point with band energies (20 atoms, 72 k-points, bands at 4 k-points): 8 s on 16 vCPUs (AMD EPYC).", "Our DFT code, r²SCAN DFPT Γ-point phonons, permittivity and Born charges with their ground state (20 atoms, 40 k-points, further k-points of its own for the field's response): 82 s on 16 vCPUs (Intel Xeon).", "pydefect, finite-size charge corrections, 11 runs: 2 to 3 s each on 4 vCPUs (AMD EPYC), summing to 23 s.", "Its runs, timed or not, include those on the perfect crystal, and the semilocal search for the defect's structures."]}}